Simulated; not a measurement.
{"formula": "Ca3SbP", "space_group": "Pmmn", "property": "effective masses", "method": {"name": "r²SCAN+rVV10 without spin–orbit coupling or phonons, as the bare bands' conductivity masses, averaged over each edge's carriers at 300 K", "program": "The DFT code and BoltzTraP2 26.3.1", "known_error": "In our tests against HSE06 with spin–orbit coupling, r²SCAN's mean masses were 8% off for the electrons of 12 semiconductors and 13% off for the holes of nine, which were mostly too light."}, "notes": ["A carrier's mass is the harmonic mean over directions.", "The distance to the next band is the least at one k-point, among the states within 0.1 eV of the edge.", "Spin–orbit coupling on its heavy atoms can change the masses markedly.", "The remaining notes are on the crystal's structure and ground state.", "Without spin–orbit coupling, a narrow gap in r²SCAN+rVV10 of a compound of Sb, Te, Hg or Tl can be too wide as well as too narrow."], "values": {"electron_mass_mₑ": 0.48, "electron_masses_by_direction_mₑ": {"along a": 0.31, "along c": 0.54, "along b": 0.92}, "electron_density_of_states_mass_mₑ": 0.52, "effective_density_of_conduction_states_at_300_K_per_cm3": 9.3e+18, "conduction_bottom_at": "Γ", "distance_to_the_next_conduction_band_eV": 0.76, "hole_mass_mₑ": 0.73, "hole_masses_by_direction_mₑ": {"along b": 0.29, "along a": 2.2, "along c": 5.0}, "hole_density_of_states_mass_mₑ": 1.2, "effective_density_of_valence_states_at_300_K_per_cm3": 3.4e+19, "valence_top_at": "Γ", "distance_to_the_next_valence_band_eV": 0.12}, "structure": {"origin_choice": 2, "cell": {"a": 4.484, "b": 7.081, "c": 8.998}, "sites": [["Ca", "2a", 0.25, 0.25, 0.0741], ["Ca", "4e", 0.25, 0.0103, 0.6591], ["Sb", "2b", 0.25, 0.75, 0.1515], ["P", "2a", 0.25, 0.25, 0.3947]], "relaxed_in": "r²SCAN+rVV10", "starting_structure": "a calculated one from the Alexandria database"}, "ground_state": {"method": "r²SCAN+rVV10", "program": "dft", "energy_above_hull_meV_per_atom": 0, "magnetic_order": "none"}, "run_times": {"this_property": ["r²SCAN+rVV10 single point with band energies (10 atoms, 36 k-points, bands at 45 k-points): 15 s on 4 vCPUs (AMD EPYC).", "r²SCAN+rVV10 single point with band energies, 5 runs (10 atoms, 36 k-points): from 8 s (bands at 222 k-points) to 14 s (bands at 320 k-points) on 16 vCPUs (AMD EPYC), summing to 56 s.", "BoltzTraP2, band interpolation and Boltzmann transport (10 atoms, 6 bands, 687 irreducible k-points): 25 s on 4 vCPUs (AMD EPYC).", "Together these used 18 vCPU-minutes."]}}